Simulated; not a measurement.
{"material": "amorphous SiO₂/largely crystalline HfO₂ with an oxide layer of 50% Al and 50% In", "family": "dipole layers between amorphous silica and largely crystalline hafnia", "design": {"dopant": "Al", "codopant": "In", "share": 50}, "added_cations_1e14_per_cm2": {"Al": 3.63, "In": 3.63}, "method": "Learned potentials made this structure. NEP89 quenched the two films, and PET-MAD relaxed them, and then, with every mass set to 25 u, melted the middle of the stack at 5000 K, held it at 3200 K for 4.5 ps, cooled it to 1400 K in 9 ps and then to 100 K, and relaxed it. r²SCAN at 500 eV (PAW, Γ point, dipole correction) then relaxed it for up to 12 steps, towards 0.12 eV/Å. Atoms tagged 0 stayed where the potentials put them, and those tagged 2 moved as one body. The undoped stacks' and crystalline oxides' values were calculated beforehand in the DFT code, with the same PAW files. A threshold shift is the vacuum step of a blank, which is the same stack with a layer of HfO₂, less this stack's.", "check_against_measurements": "This method missed its check: for six elements, differences between mean shifts were 0.32 V off, where 0.25 was allowed and predicting no change gives 0.44. That supports a large change's direction, and not its size. The other quantities are unchecked. Measured with Al alone, in other stacks: +40 mV for each 10¹⁴/cm² (Suarez-Segovia et al., IEEE Electron Device Letters), and +0.12 V for 0.56 nm of its oxide (Zheng et al., IEEE Transactions on Electron Devices, 2022). No measured shift was compared for In.", "limits": "There is no silicon channel, gate metal or fixed charge, and the layer was put at the interface by hand. The potentials have no explicit long-range electrostatics. PET-MAD's energies favour large dipoles more than r²SCAN's do, so it probably exaggerates differences between layers. The slab's free faces can set its gap. The melt's height is fixed by an assumed volume for each oxide, which the added thickness mostly repeats.", "note": "This is one small glass. Its step scatters from glass to glass by 0.6 to 1.2 V, depending on the layer, so only the mean of many is a prediction. A state's shares are as the DFT code divides it among the atoms, and another division would give other shares.", "zero_of_the_shifts": "The blank only adds HfO₂ to HfO₂, which should shift nothing, yet its vacuum step lies 0.26 ± 0.05 V from that of the stack with no layer, for an unknown cause. So the zero of these shifts is unsure by about that much, and those from the blank were mostly more negative than the measured ones.", "threshold_shift_of_all_cells_V": {"mean": 0.037, "standard_error": 0.075, "cells": 128, "mean_from_the_stack_with_no_layer": 0.302}, "r2SCAN": {"vacuum_step_hafnia_less_silica_eV": -0.901, "slab_gap_eV": 3.378, "highest_filled_state_shares": {"O": 0.96, "Si": 0.0, "Hf": 0.04, "Al": 0.0, "In": 0.0}, "lowest_empty_state_shares": {"O": 0.51, "Si": 0.04, "Hf": 0.06, "Al": 0.02, "In": 0.38}, "threshold_shift_V": 0.354, "largest_force_left_eV_per_angstrom": 0.116, "dopants": {"Al": {"effective_coordination_number": 4.17, "oxygen_bond_angstrom": 1.79, "share_of_its_oxygens_on_Si": 0.4, "share_of_its_oxygens_on_Hf": 0.47}, "In": {"effective_coordination_number": 4.71, "oxygen_bond_angstrom": 2.114, "share_of_its_oxygens_on_Si": 0.29, "share_of_its_oxygens_on_Hf": 0.59}}, "Si_O_Si_bridges": 41, "oxygens_on_one_Si": 14, "O_O_bonds": 0}, "structure_from_the_learned_potentials": {"cell_angstrom": [10.5, 10.5, 29.0], "elements": "O O Si Si O O O O O Si O O O Si Si Si O O Si O Si O O Si O Si O Si O O O O O O O Si Si O Si O Si Si Si O O O Si Si O Si O O O O Si O O Si O O O O O O Si O O O O O Si O Hf O O O O Hf Hf Hf O O O O O Hf O Hf O Hf O O O O Hf Hf O O Hf O O O Hf Hf Hf O O O O Hf O O Hf O O Hf Hf O O O O O O O O Hf O Hf O O O O Hf O O O Hf Hf O Hf O O Hf O O O Al O O In O O Al In O In O O Al Al O O O In", "tags": "01011100010100111110101100111011011000000010000101000001101110110101001122121222111121212111222212121112122211222112112212211112111212212221121211111111111111111111", "positions_angstrom": [[4.548, 9.423, 6.373], [9.909, 3.45, 9.462], [1.286, 8.733, 8.982], [0.67, 2.473, 9.877], [1.006, 5.605, 15.058], [4.621, 3.534, 10.604], [8.358, 1.677, 8.543], [8.595, 7.397, 7.837], [8.01, 4.345, 7.648], [4.638, 7.449, 9.983], [7.079, 8.586, 5.884], [0.54, 1.422, 11.11], [4.397, 6.359, 8.76], [4.321, 5.8, 7.264], [4.884, 0.13, 10.516], [0.471, 4.375, 15.975], [9.121, 9.001, 9.91], [6.273, 4.475, 14.342], [7.476, 7.024, 11.436], [0.946, 1.65, 8.525], [9.362, 7.514, 9.273], [2.76, 8.645, 8.295], [3.541, 1.029, 10.516], [1.245, 7.158, 14.748], [8.089, 6.135, 5.657], [7.242, 4.876, 6.304], [7.94, 8.421, 12.136], [3.53, 2.578, 9.934], [4.524, 2.685, 15.432], [6.336, 0.711, 5.401], [4.809, 9.117, 9.944], [3.431, 7.164, 11.03], [6.229, 2.314, 7.441], [10.3, 9.701, 12.231], [2.44, 7.798, 15.798], [0.662, 1.818, 6.914], [0.393, 9.435, 6.307], [3.767, 2.085, 8.375], [6.037, 2.273, 5.843], [2.039, 2.406, 6.339], [8.977, 3.139, 8.112], [6.831, 1.205, 8.441], [1.121, 10.465, 11.627], [0.237, 0.528, 6.008], [6.647, 10.227, 7.82], [4.456, 2.57, 5.702], [3.451, 2.866, 6.958], [8.897, 9.563, 11.426], [1.895, 8.942, 5.866], [3.484, 7.191, 12.662], [9.952, 2.892, 6.83], [6.951, 3.549, 5.332], [3.434, 4.455, 7.24], [9.718, 8.455, 5.714], [8.378, 7.651, 6.249], [6.058, 1.075, 9.866], [2.068, 3.268, 10.149], [3.227, 8.516, 6.721], [5.32, 0.273, 12.121], [7.116, 6.054, 12.677], [2.312, 0.04, 12.709], [3.613, 6.975, 6.393], [4.262, 8.474, 13.224], [6.087, 6.995, 10.572], [6.135, 9.835, 6.323], [8.64, 6.537, 10.384], [0.512, 7.299, 9.159], [4.498, 5.956, 13.079], [0.296, 9.447, 7.92], [5.799, 5.492, 6.697], [2.182, 9.081, 16.854], [1.532, 9.55, 10.337], [1.44, 10.481, 22.139], [5.274, 8.735, 21.66], [6.356, 6.781, 20.065], [0.071, 10.485, 23.612], [9.396, 6.867, 19.572], [9.276, 1.73, 23.239], [1.439, 6.981, 22.138], [9.276, 8.729, 23.242], [10.367, 7.994, 14.865], [3.625, 8.989, 17.68], [6.485, 3.496, 20.04], [7.468, 5.69, 17.35], [5.32, 6.984, 23.618], [4.777, 7.44, 16.787], [8.131, 10.48, 23.667], [5.008, 4.941, 19.557], [2.551, 1.731, 21.855], [0.268, 5.24, 19.472], [1.243, 3.464, 20.08], [1.294, 10.475, 20.082], [0.072, 6.984, 23.612], [8.131, 3.481, 23.666], [4.024, 8.729, 23.243], [6.688, 6.981, 22.144], [0.485, 4.929, 17.515], [0.024, 5.237, 21.654], [7.608, 10.288, 18.127], [7.799, 1.731, 21.855], [6.145, 8.535, 18.057], [9.172, 10.268, 19.546], [2.269, 1.753, 19.425], [1.439, 3.481, 22.138], [4.807, 9.166, 19.568], [8.131, 6.98, 23.668], [5.32, 10.483, 23.616], [7.8, 5.232, 21.855], [6.399, 10.4, 19.932], [9.757, 1.815, 19.612], [7.802, 8.73, 21.856], [5.32, 3.483, 23.618], [4.023, 5.23, 23.244], [1.943, 10.444, 16.078], [9.437, 3.961, 15.551], [4.024, 1.73, 23.245], [2.815, 1.729, 15.94], [4.344, 6.48, 18.415], [0.025, 8.735, 21.655], [5.273, 5.236, 21.66], [1.326, 6.983, 20.036], [0.071, 3.482, 23.61], [2.879, 3.482, 23.666], [6.998, 2.88, 16.083], [7.186, 1.302, 13.938], [5.309, 1.938, 19.252], [9.229, 3.844, 19.39], [6.689, 10.48, 22.144], [3.921, 0.388, 19.77], [3.376, 1.886, 17.787], [4.792, 5.755, 15.768], [2.879, 10.48, 23.666], [0.056, 8.705, 19.507], [0.024, 1.736, 21.653], [2.553, 8.731, 21.852], [7.594, 10.246, 16.056], [9.276, 5.231, 23.24], [6.688, 3.481, 22.144], [5.273, 1.736, 21.66], [6.046, 1.086, 15.585], [5.494, 3.866, 17.845], [2.878, 6.981, 23.665], [7.691, 7.075, 18.621], [2.551, 5.231, 21.853], [1.475, 3.128, 15.693], [4.324, 0.299, 14.838], [5.932, 6.213, 14.243], [0.618, 1.726, 18.282], [8.733, 8.549, 17.658], [8.481, 8.418, 15.514], [5.804, 0.81, 17.599], [8.142, 0.442, 11.392], [5.467, 4.054, 16.004], [8.007, 3.302, 14.21], [6.543, 7.565, 15.256], [5.678, 4.432, 12.074], [7.213, 3.065, 12.13], [1.987, 7.152, 13.285], [6.924, 1.3, 12.205], [3.933, 10.168, 13.265], [0.977, 8.717, 17.809], [3.852, 3.292, 19.844], [8.084, 1.729, 18.435], [7.861, 3.718, 17.807]]}, "structure_after_r2SCAN": {"cell_angstrom": [10.5, 10.5, 29.0], "elements": "O O Si Si O O O O O Si O O O Si Si Si O O Si O Si O O Si O Si O Si O O O O O O O Si Si O Si O Si Si Si O O O Si Si O Si O O O O Si O O Si O O O O O O Si O O O O O Si O Hf O O O O Hf Hf Hf O O O O O Hf O Hf O Hf O O O O Hf Hf O O Hf O O O Hf Hf Hf O O O O Hf O O Hf O O Hf Hf O O O O O O O O Hf O Hf O O O O Hf O O O Hf Hf O Hf O O Hf O O O Al O O In O O Al In O In O O Al Al O O O In", "tags": "01011100010100111110101100111011011000000010000101000001101110110101001122121222111121212111222212121112122211222112112212211112111212212221121211111111111111111111", "positions_angstrom": [[4.548, 9.423, 6.373], [9.897, 3.438, 9.468], [1.286, 8.733, 8.982], [0.64, 2.443, 9.891], [1.046, 5.102, 15.0], [4.603, 3.515, 10.508], [8.358, 1.677, 8.543], [8.595, 7.397, 7.837], [8.01, 4.345, 7.648], [4.632, 7.397, 10.007], [7.079, 8.586, 5.884], [0.477, 1.378, 11.111], [4.397, 6.359, 8.76], [4.321, 5.8, 7.264], [4.826, 0.07, 10.471], [0.396, 3.873, 15.854], [9.122, 8.87, 9.968], [6.143, 4.11, 14.27], [7.478, 6.82, 11.434], [0.946, 1.65, 8.525], [9.359, 7.425, 9.279], [2.76, 8.645, 8.295], [3.502, 0.995, 10.497], [1.133, 6.657, 14.654], [8.089, 6.135, 5.657], [7.242, 4.876, 6.304], [8.05, 8.131, 12.233], [3.493, 2.54, 9.924], [4.374, 2.234, 15.367], [6.336, 0.711, 5.401], [4.733, 9.06, 9.913], [3.388, 7.02, 10.975], [6.229, 2.314, 7.441], [10.278, 9.638, 12.271], [2.311, 7.309, 15.719], [0.662, 1.818, 6.914], [0.393, 9.435, 6.307], [3.767, 2.085, 8.375], [6.037, 2.273, 5.843], [2.039, 2.406, 6.339], [8.977, 3.139, 8.112], [6.831, 1.205, 8.441], [1.066, 10.427, 11.639], [0.237, 0.528, 6.008], [6.647, 10.227, 7.82], [4.456, 2.57, 5.702], [3.451, 2.866, 6.958], [8.883, 9.355, 11.498], [1.895, 8.942, 5.866], [3.376, 6.918, 12.601], [9.952, 2.892, 6.83], [6.951, 3.549, 5.332], [3.434, 4.455, 7.24], [9.718, 8.455, 5.714], [8.378, 7.651, 6.249], [6.019, 1.02, 9.852], [2.038, 3.227, 10.182], [3.227, 8.516, 6.721], [5.212, 0.088, 12.092], [7.061, 5.759, 12.582], [2.264, -0.003, 12.716], [3.613, 6.975, 6.393], [4.074, 8.229, 13.178], [6.098, 7.032, 10.597], [6.135, 9.835, 6.323], [8.619, 6.388, 10.323], [0.512, 7.299, 9.159], [4.416, 5.705, 13.0], [0.296, 9.447, 7.92], [5.799, 5.492, 6.697], [1.957, 8.581, 16.762], [1.506, 9.532, 10.347], [1.132, 9.77, 22.042], [4.967, 8.024, 21.562], [6.112, 6.035, 19.944], [-0.237, 9.774, 23.514], [9.122, 6.184, 19.431], [8.969, 1.019, 23.142], [1.131, 6.27, 22.04], [8.969, 8.018, 23.144], [10.216, 7.422, 14.788], [3.383, 8.506, 17.611], [6.167, 2.806, 19.908], [7.251, 5.051, 17.235], [5.012, 6.273, 23.52], [4.484, 6.94, 16.73], [7.824, 9.769, 23.57], [4.629, 4.349, 19.463], [2.244, 1.02, 21.758], [-0.017, 4.573, 19.362], [0.902, 2.717, 19.979], [0.997, 9.783, 19.986], [-0.236, 6.273, 23.515], [7.823, 2.77, 23.569], [3.716, 8.018, 23.145], [6.38, 6.27, 22.046], [0.33, 4.344, 17.425], [-0.284, 4.526, 21.557], [7.37, 9.681, 18.09], [7.492, 1.02, 21.758], [5.891, 7.928, 17.995], [8.902, 9.61, 19.499], [1.99, 1.053, 19.318], [1.131, 2.77, 22.041], [4.514, 8.459, 19.5], [7.823, 6.269, 23.571], [5.012, 9.772, 23.519], [7.492, 4.521, 21.757], [6.097, 9.733, 19.854], [9.546, 1.167, 19.498], [7.494, 8.019, 21.758], [5.012, 2.772, 23.521], [3.716, 4.519, 23.147], [1.761, 9.926, 15.95], [9.423, 3.564, 15.277], [3.716, 1.019, 23.147], [2.7, 1.202, 15.858], [4.026, 6.034, 18.419], [-0.283, 8.024, 21.558], [4.966, 4.525, 21.563], [1.043, 6.305, 19.934], [-0.237, 2.771, 23.513], [2.571, 2.771, 23.569], [6.82, 2.488, 16.065], [7.11, 0.93, 13.944], [4.943, 1.236, 19.238], [8.958, 3.202, 19.34], [6.381, 9.769, 22.047], [3.615, -0.321, 19.737], [3.199, 1.232, 17.744], [4.569, 5.286, 15.69], [2.572, 9.77, 23.569], [-0.219, 8.043, 19.379], [-0.284, 1.025, 21.556], [2.245, 8.02, 21.754], [7.405, 9.72, 16.009], [8.968, 4.52, 23.143], [6.38, 2.77, 22.046], [4.965, 1.025, 21.563], [5.947, 0.657, 15.566], [5.143, 3.441, 17.754], [2.57, 6.27, 23.568], [7.421, 6.438, 18.486], [2.244, 4.52, 21.756], [1.38, 2.603, 15.632], [4.232, -0.137, 14.838], [5.741, 5.829, 14.245], [0.394, 1.012, 18.144], [8.508, 7.94, 17.586], [8.332, 7.931, 15.434], [5.633, 0.322, 17.559], [8.008, 0.147, 11.392], [5.291, 3.623, 15.924], [7.888, 2.929, 14.202], [6.344, 7.13, 15.257], [5.694, 4.169, 12.04], [7.153, 2.739, 12.126], [1.87, 6.758, 13.189], [6.832, 1.01, 12.23], [3.84, 9.923, 13.212], [0.745, 8.157, 17.69], [3.529, 2.655, 19.788], [7.944, 1.091, 18.29], [7.405, 3.1, 17.982]]}, "run_times": ["melt and quench of 2 cells with the learned potential PET-MAD, 64 runs (164 atoms): 1,983 to 5,738 s each on 4 vCPUs (AMD EPYC, Intel Xeon).", "r²SCAN relaxation, 128 runs (164 atoms): 97 to 1,461 s each on 16 vCPUs (AMD EPYC, Intel Xeon).", "HSE06 single point, 4 runs (164 atoms): 412 to 609 s each on 16 vCPUs (AMD EPYC)."]}